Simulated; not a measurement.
{"property": "capture of carriers at a defect's level", "host": "4H-SiC", "formula": "SiC", "space_group": "P6_3mc", "defect": "Ag on a site of Si", "symbol": "Ag_Si", "level": "(-1/-2)", "lies_on": "the hexagonal site of Si", "series": ["Capture at the levels of Ag_Si in 4H-SiC", "Capture at the (-1/-2) level of Ag_Si in 4H-SiC, alone and with a neighbouring defect", "Capture at the (-1/-2) level of defects on a site of Si in 4H-SiC", "Capture at the (-1/-2) level of Ag on a group-IV site, in several hosts"], "method": "Every value is calculated by DFT, and not measured, in our plane-wave PAW DFT code. Each is under its method's name: the screened hybrid HSE06; DD-r²SCAN, which is r²SCAN with a share of 1/ε∞ = 0.151 of unscreened exact exchange; the middle-range hybrid HISS; or plain r²SCAN, whose gap is too narrow. The cell has 160 sites, on r²SCAN's lattice, with a shifted 2×2×2 k-mesh and smooth cutoffs centred on 390 eV (HSE06 and HISS) and 420 eV (DD-r²SCAN and r²SCAN). Each charge's start came from a search of many sites, shapes and spins in r²SCAN and HSE06. HSE06 relaxed those starts. To find two states that a downhill path joins, one charge's structure is then given the other charge and relaxed. Each method relaxed both states at those spins, and followed each along the line through the minima, with closed shells kept unpolarised. Lower electronic states were searched for at both minima's structures, and not at the other points. The points take a looser SCF tolerance than the default, which moved a test's energy by under 0.2 meV. Where the carrier leaves its orbital on the defect, the difference of the two curves is extended as a straight line. Levels have Kumagai and Oba's correction (Phys. Rev. B 89, 195205), and count from that method's own band edges. The ions beyond the cell are added, as a second vibration that a point charge displaces, to the relaxation energies, Huang–Rhys factors, light, barriers and cross-sections. Cross-sections follow Alkauskas, Yan and Van de Walle (Phys. Rev. B 90, 075202), on each method's anharmonic curves. All take HSE06's electron–phonon coupling with the bands within 26 meV of the edge, uncorrected for the cell's charge, and a point charge's Sommerfeld factor at HSE06's harmonic mean mass. That analysis is by our own code. There is no spin–orbit coupling, dispersion term, vibrational entropy or narrowing of the gap by vibrations.", "lab_check": {"result": "This kind missed most of the marks that were set before it was compared with measurements. Only its levels passed. The figures are HSE06's, mostly for Si, Ge and GaN, and no gate oxide or silicon nitride was checked.", "levels": "Passed in HSE06 and DD-r²SCAN, and missed in the other two. 55 of 57 were found, and missed by 0.13 eV on average (10% of the gap), and by up to 0.67. DD-r²SCAN's missed by 0.13, HISS's by 0.18 and r²SCAN's by 0.28. Differences within a host missed by 0.14 eV, which is 90% of their mean size, though those over 0.2 eV had the right sign in 93% of pairs. The only three in oxides (Ga₂O₃ and ZnO) were all about 0.4 eV too shallow (34 to 71% of their depth). HSE06's gaps of GaN and AlN are 8% too narrow, and the other hybrids' 5 to 16% too wide. Oxides' gaps may be further off.", "relaxation_energies": "Missed. 20 were too large by 0.17 eV on average (53% of the measured mean), as an offset and not a factor, and the other hybrids' were larger still. In GaN about 0.07 eV of that comes from how the measured ones are defined. Changes within a host were good to 28%, and those over 0.1 eV had the right sign in 96% of pairs. Ten phonon energies were 37% too low, largely as they leave out the ions beyond the cell.", "light": "Missed. All 16 energies were too low, by 0.45 eV on average (17%; DD-r²SCAN's missed by 12% and HISS's by 11%) and by up to 1.3 in ZnO, though changes over 0.2 eV within a host all had the right sign. Ten widths in GaN were within 11% on average, but their order was unreliable.", "cross_sections": "Missed badly. 30 of 44 got a value. The 16 that release under three times their relaxation energy were off by a median factor of 10, and by up to 10⁵. The other 14 were off by a median factor of about 6,000, and by up to 10¹⁰ or more, nearly all too low, as were all 7 at attractive centres.", "barriers": "Missed. The cross-sections' own had a value for only 11, which missed by 0.02 eV on average, or as much as their size. Of the 16 classical barriers on the curves, 8 were under 0.1 eV, and the rest were 0.12 to 2.3 eV. So a high barrier or a small cross-section here doesn't show that the real capture is slow."}, "known_error": "A random sample, of 69 levels of 25 defects, was repeated in HSE06 in a cell about twice as large, at one k-point. In gaps over 2 eV the levels moved by 0.3% of the gap on average, the relaxation energies by 1.5% of their mean and the barriers by 5% of theirs. In narrower gaps those were 1.3%, 7% and 27%, the last mostly in a few cases. Cross-sections typically moved under twofold, but at worst by over 10⁵ (in Ge). By the later, fuller set of those repeats, about one in nine distances between the minima, and one in seven Huang–Rhys factors, moved by 10% or more. Searching 26 crossings in all coordinates changed their barriers by about 20% of their mean, and lowered 5 by over 0.1 eV. In a small cell, VASP's HSE06 repeated 172 sums of the two relaxation energies to 0.3% of their mean in the wider gaps, and to 0.5% in the narrower. In one more it ended in another electronic state, and was 55% higher. A barrier that rests on an extended curve is rough. Searching 47 defects again, with three times the random moves, found a state that was over 0.1 eV lower at 5 of their 154 stable charges (3%), all in oxides.", "definitions": "Q is the mass-weighted distance along the straight line from the higher charge's minimum (x = 0) to the lower's (x = 1). A charge's relaxation energy is its energy at the other's structure above its own minimum. Its phonon energy is from the cell's curvature along Q about that minimum, and its Huang–Rhys factor counts the phonons in its relaxation. A barrier on the curves is the least classical energy at which the two states meet, with the carrier at its band's edge. Tunnelling or a crossing off the line can make a real activation energy far lower, and a repulsive centre's field adds to it. Marcus's is (released − λ)²/4λ, for the mean relaxation energy λ, where the two are within twofold. A capture is inverted if it releases more than the final charge's relaxation energy. Light's energies are vertical ones, between the level and that band's edge. They're given where they lie in the gap and both charges keep the carrier on the defect, and don't show that it glows. A width is at half height, for a Gaussian. It takes one vibration along the line for all those in the cell, and so is narrower than they would give wherever soft and stiff ones both take part. A cross-section is for direct capture by many phonons alone, into one final structure, and is the coefficient over √(3kT/m), with the density-of-states mass. It leaves out capture through excited or hydrogen-like states, other vibrations, Auger capture and light, so a real one can be far larger. The carrier is taken to be in its band, though many oxides trap holes by themselves. A host's atom between the sites, with an empty site beside it, has sometimes just swung aside by about 1 Å, with its bonds whole. A small v is a vacancy.", "notes_with_values_in_HSE06_unless_they_name_another_method": ["Some of these results are doubtful; see the notes after them."], "band_gap_eV": {"HSE06": 3.14, "DD-r²SCAN": 3.5, "HISS": 3.68, "r²SCAN": 2.61}, "level_above_valence_band_eV": {"HSE06": 2.01, "DD-r²SCAN": 2.19, "HISS": 2.29, "r²SCAN": 1.7}, "distance_between_the_minima_u½Å": {"HSE06": 0.75, "DD-r²SCAN": 0.75, "HISS": 0.81, "r²SCAN": 0.67}, "longest_move_of_an_atom_Å": {"HSE06": 0.04, "DD-r²SCAN": 0.04, "HISS": 0.05, "r²SCAN": 0.04}, "part_of_each_relaxation_energy_from_ions_beyond_the_cell_eV": 0.09, "states": [{"charge": -1, "net_spin_μB": 2, "structure_in_HSE06": "One Ag lies on a 4-fold site of Si, with 4 C at 2.13 to 2.14 Å.", "relaxation_energy_eV": {"HSE06": 0.27, "DD-r²SCAN": 0.27, "HISS": 0.3, "r²SCAN": 0.24}, "phonon_energy_meV": {"HSE06": 51, "DD-r²SCAN": 51, "HISS": 51, "r²SCAN": 53}, "Huang_Rhys_factor": {"HSE06": 4.2, "DD-r²SCAN": 4.3, "HISS": 4.9, "r²SCAN": 3.6}}, {"charge": -2, "net_spin_μB": 1, "structure_in_HSE06": "One Ag lies on a 4-fold site of Si, with 4 C at 2.14 to 2.16 Å.", "relaxation_energy_eV": {"HSE06": 0.27, "DD-r²SCAN": 0.28, "HISS": 0.31, "r²SCAN": 0.24}, "phonon_energy_meV": {"HSE06": 53, "DD-r²SCAN": 54, "HISS": 54, "r²SCAN": 55}, "Huang_Rhys_factor": {"HSE06": 4.1, "DD-r²SCAN": 4.2, "HISS": 4.8, "r²SCAN": 3.5}}], "electron_capture": {"reaction": "Ag_Si(-1) + e⁻ → Ag_Si(-2)", "centre": "repulsive", "energy_released_eV": {"HSE06": 1.13, "DD-r²SCAN": 1.32, "HISS": 1.39, "r²SCAN": 0.9}, "barrier_rests_on_an_extended_curve_in": "HSE06, DD-r²SCAN, HISS and r²SCAN", "Marcus's_barrier_eV": {"HSE06": 0.7, "DD-r²SCAN": 0.98, "HISS": 0.96, "r²SCAN": 0.45}, "emitted_light_eV": {"HSE06": 0.86, "DD-r²SCAN": 1.04, "HISS": 1.07, "r²SCAN": 0.66}, "its_width_at_0_K_eV": {"HSE06": 0.32, "DD-r²SCAN": 0.34, "HISS": 0.35, "r²SCAN": 0.32}, "absorbed_light_that_frees_the_carrier_eV": {"HSE06": 1.39, "DD-r²SCAN": 1.59, "HISS": 1.69, "r²SCAN": 1.14}, "doubts_on_the_cross_section": "In HSE06 the capture releases over three times its relaxation energy, where one vibration gives far too little, and other routes usually take over.", "direct_multiphonon_cross_section_at_300_K_cm²": {"HSE06": 1.1e-21, "DD-r²SCAN": 1.1e-22, "HISS": 1.1e-22, "r²SCAN": 2.3e-20}, "its_range_among_the_hybrids_in_decades": 1.0, "in_HSE06": {"coupling_eV_per_u½Å": 0.02, "coupling_taken_at": "Ag_Si(-2)", "Sommerfeld_factor_at_300_K": 0.014, "coefficient_at_300_K_cm³_per_s": 2.2e-14, "cross_section_cm²": {"150 K": 1.9e-22, "450 K": 4.2e-21}, "its_activation_energy_near_300_K_eV": 0.07}}, "hole_capture": {"reaction": "Ag_Si(-2) + h⁺ → Ag_Si(-1)", "centre": "attractive", "energy_released_eV": {"HSE06": 2.01, "DD-r²SCAN": 2.19, "HISS": 2.29, "r²SCAN": 1.7}, "barrier_rests_on_an_extended_curve_in": "HSE06, DD-r²SCAN, HISS and r²SCAN", "barrier_on_the_curves_eV": {"HSE06": "over 2.5", "DD-r²SCAN": "over 2.5", "HISS": "over 2.5", "r²SCAN": "over 2.5"}, "Marcus's_barrier_eV": {"HSE06": "over 2.5", "DD-r²SCAN": "over 2.5", "HISS": "over 2.5", "r²SCAN": 2.22}, "emitted_light_eV": {"HSE06": 1.75, "DD-r²SCAN": 1.91, "HISS": 2.0, "r²SCAN": 1.47}, "its_width_at_0_K_eV": {"HSE06": 0.33, "DD-r²SCAN": 0.33, "HISS": 0.34, "r²SCAN": 0.32}, "absorbed_light_that_frees_the_carrier_eV": {"HSE06": 2.28, "DD-r²SCAN": 2.47, "HISS": 2.61, "r²SCAN": 1.95}, "doubts_on_the_cross_section": "In HSE06 the capture releases over three times its relaxation energy, where one vibration gives far too little, and other routes usually take over. An attractive centre often captures much faster through its hydrogen-like states.", "direct_multiphonon_cross_section_at_300_K_cm²": {"HSE06": "under 1e-24", "DD-r²SCAN": "under 1e-24", "HISS": "under 1e-24", "r²SCAN": 1e-22}, "in_HSE06": {"coupling_eV_per_u½Å": 0.034, "coupling_taken_at": "Ag_Si(-1)", "Sommerfeld_factor_at_300_K": 27.0}}, "agreement_between_methods": {"the_level_lies": {"in the gap's upper half": "HSE06, DD-r²SCAN, HISS and r²SCAN"}, "the_lower_barrier_on_the_curves_is": {"the electron's": "HSE06, DD-r²SCAN, HISS and r²SCAN"}, "the_electron's_capture_is": {"inverted": "HSE06, DD-r²SCAN, HISS and r²SCAN"}, "the_hole's_capture_is": {"inverted": "HSE06, DD-r²SCAN, HISS and r²SCAN"}, "range_of_λ_among_the_hybrids_as_percent_of_its_mean": 14}, "atoms_in_HSE06": {"orbital_that_takes_the_carrier": "By Löwdin's projections at x = 0.5 and one k-point, which can make like atoms differ, it has 30% on C4 (mostly p), 22% on C3 (mostly p) and 15% on Ag1 (mostly d), and 5% on the half of the atoms that is furthest from the defect.", "bonds_and_near_distances_that_change_most_Å_from_-1_to_-2": ["Si2–C4 1.842 → 1.793", "Si3–C3 1.842 → 1.796", "C4–Si1 1.843 → 1.810", "C1–Ag1 2.128 → 2.157", "Si4–C4 1.826 → 1.799", "Si5–C3 1.826 → 1.801"], "columns": "atom | place at x = 0, in Å from the defect's middle | move to x = 1, in Å | moments at x = 0 and 1, in μB | Bader charges likewise", "nearest_atoms": ["Ag1 | 0.00 0.00 0.00 | 0.00 -0.02 -0.03 | 0.40 0.22 | 0.35 0.29", "C1 | 0.00 0.00 2.13 | 0.00 0.01 -0.01 | 0.02 0.02 | -2.65 -2.67", "C2 | 0.00 1.99 -0.78 | 0.01 0.01 0.02 | 0.28 0.30 | -2.39 -2.39", "C3 | 1.73 -0.99 -0.78 | 0.03 0.01 0.01 | 0.29 0.07 | -2.39 -2.62", "C4 | -1.73 -1.00 -0.78 | -0.04 0.00 0.01 | 0.29 0.04 | -2.39 -2.66", "Si1 | -1.55 -2.68 -0.04 | -0.01 0.03 -0.01 | 0.04 0.02 | 2.86 2.86", "Si2 | -3.09 0.00 -0.04 | 0.00 -0.02 -0.01 | 0.04 0.00 | 2.86 2.87", "Si3 | 3.09 0.00 -0.04 | 0.00 -0.01 -0.01 | 0.04 0.01 | 2.86 2.87", "Si4 | -1.55 -0.89 -2.59 | -0.01 -0.01 0.04 | 0.02 0.00 | 2.88 2.88", "Si5 | 1.55 -0.89 -2.59 | 0.01 0.00 0.04 | 0.02 0.01 | 2.88 2.88"]}, "curves_in_HSE06": {"columns": "x | Q in u½Å | the cell's energy in eV above its own minimum, of Ag_Si(-1) | of Ag_Si(-2). Brackets mark a point that the curve leaves out, as one charge's electrons are changing their state there or before it, and a dash one that wasn't obtained.", "points": ["-4.03 | -3.01 | 2.590 | –", "-2.92 | -2.19 | 1.392 | –", "-1.89 | -1.41 | 0.593 | –", "-0.90 | -0.67 | 0.136 | (0.504)", "0.00 | 0.00 | 0.000 | 0.179", "0.25 | 0.19 | 0.011 | 0.103", "0.50 | 0.37 | 0.044 | 0.046", "0.75 | 0.56 | 0.099 | 0.012", "1.00 | 0.75 | 0.176 | 0.000", "1.87 | 1.40 | (0.502) | 0.146", "2.75 | 2.06 | – | 0.612", "3.62 | 2.70 | – | 1.413", "4.50 | 3.37 | – | 2.614"]}, "host_crystal": {"primitive_cell_Å": ["3.0779 0.0000 0.0000", "-1.5390 2.6655 0.0000", "0.0000 0.0000 10.0772"], "supercell_matrix": [[0, 4, 0], [2, -1, -1], [-5, -2, 0]], "nearest_image_Å": 12.3, "means_over_directions_in_r²SCAN": {"optical_permittivity": 6.64, "static_permittivity": 10.0, "mean_longitudinal_optical_phonon_meV": 121}, "masses_of_one_band_and_valley_in_HSE06": {"electron": {"density_of_states": 0.35, "harmonic_mean": 0.34}, "hole": {"density_of_states": 1.6, "harmonic_mean": 0.68}}}, "notes_on_the_results": {"notes_with_values_in_HSE06_unless_they_name_another_method": ["In the search for starts Ag_Si(-1) had another spin within 0.1 eV, so its spin is undecided."]}, "run_times": ["HSE06 relaxation and search for lower electronic states in our DFT code, 3 runs (160 atoms): 32 to 45 s each on one H200.", "HSE06 in our DFT code: both charges' relaxations, the points of both curves, and the searches for lower electronic states (160 atoms): 231 s on one H200.", "HSE06 relaxation of the perfect supercell, and band edges in the primitive cell, in our DFT code (160 atoms): 12 s on one H200.", "HSE06 electron–phonon couplings with the band edges in our DFT code (160 atoms): 139 s on one H200.", "DD-r²SCAN in our DFT code: both charges' relaxations, the points of both curves, and the searches for lower electronic states (160 atoms): 280 s on one H200.", "DD-r²SCAN relaxation of the perfect supercell, and band edges in the primitive cell, in our DFT code (160 atoms): 17 s on one H200.", "HISS in our DFT code: both charges' relaxations, the points of both curves, and the searches for lower electronic states (160 atoms): 320 s on one H200.", "HISS relaxation of the perfect supercell, and band edges in the primitive cell, in our DFT code (160 atoms): 33 s on one H200.", "r²SCAN in our DFT code: both charges' relaxations, the points of both curves, and the searches for lower electronic states (160 atoms): 846 s on 32 vCPUs (AMD EPYC).", "r²SCAN relaxation of the perfect supercell, and band edges in the primitive cell, in our DFT code (160 atoms): 19 s on 32 vCPUs (AMD EPYC)."]}